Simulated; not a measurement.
{"formula": "Na3AcBi2Se6", "space_group": "C2/m", "property": "spin–orbit splittings at the band edges", "method": {"name": "r²SCAN with spin–orbit coupling", "program": "dft", "known_error": "In our tests on 11 semiconductors with no atom heavier than tellurium, r²SCAN's split-off energies were typically 5% under the measured ones (in Carrier and Wei, arXiv:cond-mat/0403409), while its gaps are usually too narrow, and its spin splittings have had only one test against measurement (Sakano et al., arXiv:1205.3005)."}, "notes": ["The bands, and so the gap, were made self-consistent with spin–orbit coupling, with no atom moved.", "The crystal has an inversion, which with time reversal keeps every level twofold, so no band's spins are split.", "Coordinates of k are in the reciprocal axes of the conventional cell.", "The remaining notes are on the crystal's structure and ground state.", "Without spin–orbit coupling, the gap in r²SCAN+rVV10 of a compound of Pb, Bi or Po can be far wider than the real one, as it is in PbTe and Bi₂Te₃.", "With spin–orbit coupling a gap in r²SCAN+rVV10 is usually too narrow, so it needn't be nearer the real one than the gap without."], "structure": {"cell": {"a": 7.407, "b": 12.842, "c": 7.388, "beta": 109.53}, "sites": [["Na", "2a", 0, 0, 0], ["Na", "4g", 0, 0.3323, 0], ["Bi", "4h", 0, 0.167, 0.5], ["Ac", "2d", 0, 0.5, 0.5], ["Se", "4i", 0.2354, 0, 0.7469], ["Se", "8j", 0.2454, 0.1738, 0.2562]], "relaxed_in": "r²SCAN+rVV10", "starting_structure": "a calculated one from the Alexandria database"}, "values": {"r²SCAN_gap_without_the_coupling_eV": 2.4, "r²SCAN_gap_with_the_coupling_eV": 1.7, "valence_top_at": "zone-boundary point k = (0, 1, 0)", "conduction_bottom_at": "zone-boundary point k = (0, 0, 0.5)", "valence_spin_splitting_meV": 0, "valence_spin_splitting_coefficient_α_eV_Å": 0, "conduction_spin_splitting_meV": 0, "conduction_spin_splitting_coefficient_α_eV_Å": 0}, "ground_state": {"method": "r²SCAN+rVV10", "program": "dft", "energy_above_hull_meV_per_atom": 1, "magnetic_order": "none"}, "notes_on_the_results": {"notes": ["Without the coupling, the conduction edge at the zone-boundary point k = (0, 0, 0.5) has three levels within 842 meV. With it, the second pair of levels there lies 1.04 eV higher than the first, and the third 1.37 eV higher. The closest fit to one threefold level has a split-off energy of 1.00 eV. That doesn't count as a value, since they may be unrelated f levels of Ac.", "Without the coupling, the valence edge isn't a threefold level that lies clear of the other bands, so it gets no split-off energy."]}, "run_times": {"this_property": ["r²SCAN single point, 2 runs (12 atoms): 19 s (3×3×3 k-mesh) and 57 s (5×5×5 k-mesh) on 4 vCPUs (Intel Xeon).", "r²SCAN single point with band energies (12 atoms, 3×3×3 k-mesh, bands at 77 k-points): 16 s on 16 vCPUs (Intel Xeon).", "r²SCAN single point with band energies, 2 runs (12 atoms, 3×3×3 k-mesh): 33 s (bands at 17 k-points) and 35 s (bands at 45 k-points) on 4 vCPUs (Intel Xeon).", "r²SCAN+SOC single point with band energies (12 atoms, 3×3×3 k-mesh, with a search for the band edges over many further k-points): 9.9 min on 16 vCPUs (Intel Xeon).", "Together these used 2.9 vCPU-hours."]}}